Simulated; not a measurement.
{"material": "amorphous SiO₂/largely crystalline HfO₂ with an oxide layer of 75% Mo and 25% Ge", "family": "dipole layers between amorphous silica and largely crystalline hafnia", "design": {"dopant": "Ge", "codopant": "Mo", "share": 75}, "added_cations_1e14_per_cm2": {"Ge": 1.81, "Mo": 5.44}, "method": "Learned potentials made this structure. NEP89 quenched the two films, and PET-MAD relaxed them, and then, with every mass set to 25 u, melted the middle of the stack at 5000 K, held it at 3200 K for 4.5 ps, cooled it to 1400 K in 9 ps and then to 100 K, and relaxed it. r²SCAN at 500 eV (PAW, Γ point, dipole correction) then relaxed it for up to 12 steps, towards 0.12 eV/Å. Atoms tagged 0 stayed where the potentials put them, and those tagged 2 moved as one body. The undoped stacks' and crystalline oxides' values were calculated beforehand in the DFT code, with the same PAW files. A threshold shift is the vacuum step of a blank, which is the same stack with a layer of HfO₂, less this stack's.", "check_against_measurements": "This method missed its check: for six elements, differences between mean shifts were 0.32 V off, where 0.25 was allowed and predicting no change gives 0.44. That supports a large change's direction, and not its size. The other quantities are unchecked. No measured shift was compared for Ge. No measured shift was compared for Mo.", "limits": "There is no silicon channel, gate metal or fixed charge, and the layer was put at the interface by hand. The potentials have no explicit long-range electrostatics. PET-MAD's energies favour large dipoles more than r²SCAN's do, so it probably exaggerates differences between layers. The slab's free faces can set its gap. The melt's height is fixed by an assumed volume for each oxide, which the added thickness mostly repeats.", "note": "This is one small glass. Its step scatters from glass to glass by 0.6 to 1.2 V, depending on the layer, so only the mean of many is a prediction. A state's shares are as the DFT code divides it among the atoms, and another division would give other shares.", "zero_of_the_shifts": "The blank only adds HfO₂ to HfO₂, which should shift nothing, yet its vacuum step lies 0.26 ± 0.05 V from that of the stack with no layer, for an unknown cause. So the zero of these shifts is unsure by about that much, and those from the blank were mostly more negative than the measured ones. This layer's mean shift is negative from the blank and positive from the stack with no layer, so the calculation doesn't show which way it moves a threshold.", "threshold_shift_of_all_cells_V": {"mean": -0.179, "standard_error": 0.084, "cells": 123, "mean_from_the_stack_with_no_layer": 0.086}, "r2SCAN": {"vacuum_step_hafnia_less_silica_eV": -2.054, "slab_gap_eV": 2.742, "highest_filled_state_shares": {"O": 0.93, "Si": 0.0, "Hf": 0.06, "Mo": 0.0, "Ge": 0.0}, "lowest_empty_state_shares": {"O": 0.39, "Si": 0.0, "Hf": 0.04, "Mo": 0.57, "Ge": 0.0}, "threshold_shift_V": 0.703, "largest_force_left_eV_per_angstrom": 0.075, "dopants": {"Ge": {"effective_coordination_number": 4.42, "oxygen_bond_angstrom": 1.778, "share_of_its_oxygens_on_Si": 0.38, "share_of_its_oxygens_on_Hf": 0.38}, "Mo": {"effective_coordination_number": 3.92, "oxygen_bond_angstrom": 1.783, "share_of_its_oxygens_on_Si": 0.04, "share_of_its_oxygens_on_Hf": 0.62}}, "Si_O_Si_bridges": 46, "oxygens_on_one_Si": 4, "O_O_bonds": 0}, "structure_from_the_learned_potentials": {"cell_angstrom": [10.5, 10.5, 30.0], "elements": "O O O O Si O O Si O Si O Si O O O O O Si Si O O Si Si Si O Si O O O Si O O O Si Si O O O Si O Si O O Si O Si O O Si O O O O O Si O O O O O O Si O Si Si O O O Si O O Si O O Hf O O O O O Hf O Hf Hf O O O Hf Hf O Hf Hf O O Hf Hf O O O O O O O O O Hf O O Hf Hf O O O O O O O Hf O O O Hf Hf Hf O Hf Hf O O O Hf O O O Hf O O O Hf O Hf O Hf O Mo Mo O O Ge O O O O O O O O O O Mo O O O O Mo Mo O Mo O Ge O O O O", "tags": "111010101100111010101010011111110101000001110000000000011001110011110001112212122212112122222111111122121221212212112121112111222212211221112122111111111111111111111111111111", "positions_angstrom": [[2.576, 6.117, 11.232], [7.776, 8.336, 9.513], [9.704, 2.212, 11.903], [5.884, 2.443, 5.368], [0.668, 1.919, 11.31], [0.564, 1.267, 5.283], [7.008, 2.533, 11.898], [8.22, 1.629, 8.168], [8.923, 6.093, 9.192], [3.714, 5.514, 10.248], [4.979, 0.571, 7.134], [3.121, 4.092, 7.551], [8.986, 7.392, 14.149], [1.28, 9.759, 9.744], [1.346, 8.317, 11.916], [8.508, 2.124, 5.129], [8.193, 9.196, 12.01], [9.2, 8.319, 5.746], [1.689, 8.463, 8.836], [8.0, 7.351, 5.14], [5.439, 0.424, 9.931], [5.835, 0.018, 8.387], [7.326, 8.182, 11.052], [1.862, 1.843, 8.646], [3.276, 1.653, 5.5], [4.598, 7.786, 8.842], [8.314, 1.909, 9.723], [3.068, 5.034, 8.851], [10.341, 6.092, 11.524], [1.169, 6.908, 11.103], [8.56, 4.248, 10.791], [0.945, 7.21, 9.526], [7.012, 6.582, 7.416], [8.921, 5.777, 10.782], [3.934, 6.487, 6.038], [3.237, 8.47, 9.324], [9.583, 1.3, 7.365], [5.411, 6.386, 5.344], [4.66, 1.943, 6.318], [0.157, 7.94, 5.096], [6.974, 6.236, 5.815], [1.163, 0.519, 11.961], [3.146, 2.007, 9.677], [8.375, 2.711, 11.121], [1.915, 0.639, 7.554], [9.534, 1.0, 5.762], [1.792, 3.168, 7.683], [2.84, 7.321, 5.179], [8.152, 7.243, 8.377], [7.395, 0.229, 7.98], [2.162, 9.77, 5.293], [4.149, 7.168, 7.48], [7.429, 4.682, 5.497], [3.195, 5.057, 6.263], [1.643, 8.293, 5.676], [4.122, 2.039, 12.25], [4.914, 6.557, 9.874], [9.048, 9.944, 5.494], [7.467, 2.858, 7.41], [7.739, 6.676, 11.476], [4.232, 4.163, 10.94], [5.063, 10.091, 11.323], [4.41, 3.12, 7.407], [1.981, 0.748, 5.908], [3.327, 2.825, 11.109], [0.599, 1.848, 9.67], [5.633, 8.912, 8.395], [1.796, 3.062, 11.625], [7.337, 3.072, 5.802], [9.196, 7.953, 7.348], [1.437, 8.235, 7.273], [1.864, 9.737, 11.294], [5.109, 8.511, 19.096], [9.233, 8.57, 19.248], [2.213, 0.508, 24.476], [0.46, 6.907, 24.9], [3.85, 3.563, 21.194], [2.216, 9.755, 22.892], [7.559, 3.233, 21.18], [5.714, 9.762, 22.888], [9.212, 0.509, 24.474], [5.713, 7.235, 23.089], [8.947, 9.808, 20.838], [5.713, 0.512, 24.472], [10.033, 4.12, 16.372], [7.324, 0.572, 21.084], [5.713, 1.985, 23.082], [7.518, 1.91, 19.502], [7.464, 8.349, 23.372], [7.464, 4.466, 24.845], [5.713, 5.761, 24.477], [0.465, 3.094, 23.374], [3.964, 4.466, 24.848], [0.449, 3.411, 21.162], [8.378, 4.674, 17.639], [0.412, 2.27, 19.35], [6.692, 5.246, 18.664], [2.148, 3.455, 19.154], [7.014, 7.772, 17.749], [9.43, 0.922, 19.716], [0.463, 4.464, 24.845], [9.214, 7.23, 23.079], [0.252, 7.679, 17.397], [7.466, 6.909, 24.899], [7.409, 8.553, 21.243], [7.464, 3.099, 23.371], [2.213, 7.227, 23.086], [2.161, 9.017, 18.878], [3.962, 8.347, 23.376], [9.138, 4.902, 20.82], [7.464, 9.717, 24.847], [0.462, 9.714, 24.842], [7.443, 5.783, 21.123], [2.213, 1.978, 23.084], [5.619, 2.832, 19.454], [3.983, 8.61, 21.328], [3.961, 6.907, 24.904], [5.932, 4.544, 20.746], [9.214, 1.98, 23.084], [0.306, 1.691, 17.37], [4.723, 6.022, 20.102], [2.066, 4.765, 20.753], [3.963, 3.098, 23.374], [6.388, 9.76, 16.95], [5.884, 2.79, 14.381], [2.446, 9.788, 20.822], [2.213, 5.758, 24.477], [5.713, 4.513, 22.89], [3.962, 1.658, 24.9], [3.964, 9.716, 24.849], [3.719, 2.174, 19.606], [7.462, 1.659, 24.897], [9.211, 9.758, 22.889], [4.196, 0.542, 20.646], [5.776, 9.693, 20.686], [9.214, 4.507, 22.888], [0.463, 1.656, 24.903], [0.342, 6.003, 21.121], [0.596, 7.292, 19.52], [3.366, 1.01, 17.869], [9.213, 5.76, 24.471], [0.55, 8.807, 21.103], [0.464, 8.344, 23.371], [2.215, 4.506, 22.893], [10.234, 2.446, 15.814], [8.444, 9.071, 13.854], [8.593, 4.722, 13.499], [6.616, 0.105, 18.785], [6.985, 2.496, 15.777], [2.2, 6.233, 19.453], [5.809, 0.195, 12.643], [4.415, 9.23, 16.604], [9.164, 3.509, 19.23], [4.433, 6.452, 17.316], [0.939, 2.374, 14.651], [1.782, 1.075, 20.178], [8.611, 6.392, 16.415], [6.159, 1.012, 16.221], [6.375, 6.314, 13.971], [9.0, 7.94, 17.501], [8.595, 2.006, 15.079], [8.645, 9.48, 16.764], [5.776, 8.619, 11.209], [9.69, 10.12, 14.266], [7.835, 5.757, 14.595], [2.915, 9.856, 17.364], [1.758, 9.945, 16.162], [5.46, 6.781, 18.593], [9.457, 6.029, 18.924], [5.739, 1.934, 12.898], [3.471, 9.895, 11.506], [7.657, 2.675, 17.509], [7.244, 4.389, 15.863], [7.011, 9.272, 14.877]]}, "structure_after_r2SCAN": {"cell_angstrom": [10.5, 10.5, 30.0], "elements": "O O O O Si O O Si O Si O Si O O O O O Si Si O O Si Si Si O Si O O O Si O O O Si Si O O O Si O Si O O Si O Si O O Si O O O O O Si O O O O O O Si O Si Si O O O Si O O Si O O Hf O O O O O Hf O Hf Hf O O O Hf Hf O Hf Hf O O Hf Hf O O O O O O O O O Hf O O Hf Hf O O O O O O O Hf O O O Hf Hf Hf O Hf Hf O O O Hf O O O Hf O O O Hf O Hf O Hf O Mo Mo O O Ge O O O O O O O O O O Mo O O O O Mo Mo O Mo O Ge O O O O", "tags": "111010101100111010101010011111110101000001110000000000011001110011110001112212122212112122222111111122121221212212112121112111222212211221112122111111111111111111111111111111", "positions_angstrom": [[2.552, 6.076, 11.226], [7.798, 8.315, 9.553], [9.716, 2.166, 11.913], [5.884, 2.443, 5.368], [0.683, 1.885, 11.322], [0.564, 1.267, 5.283], [7.032, 2.476, 11.951], [8.22, 1.629, 8.168], [8.9, 6.064, 9.184], [3.707, 5.492, 10.249], [4.979, 0.571, 7.134], [3.121, 4.092, 7.551], [8.926, 7.116, 14.301], [1.265, 9.738, 9.745], [1.345, 8.286, 11.912], [8.508, 2.124, 5.129], [8.133, 9.03, 12.16], [9.2, 8.319, 5.746], [1.685, 8.448, 8.836], [8.0, 7.351, 5.14], [5.443, 0.408, 9.94], [5.835, 0.018, 8.387], [7.3, 8.114, 11.078], [1.862, 1.843, 8.646], [3.276, 1.653, 5.5], [4.598, 7.776, 8.845], [8.306, 1.903, 9.728], [3.061, 5.024, 8.853], [10.305, 6.098, 11.52], [1.155, 6.884, 11.094], [8.568, 4.214, 10.851], [0.943, 7.19, 9.517], [7.012, 6.582, 7.416], [8.897, 5.744, 10.772], [3.934, 6.487, 6.038], [3.232, 8.452, 9.33], [9.583, 1.3, 7.365], [5.411, 6.386, 5.344], [4.66, 1.943, 6.318], [0.157, 7.94, 5.096], [6.974, 6.236, 5.815], [1.158, 0.48, 11.976], [3.148, 1.994, 9.689], [8.385, 2.67, 11.143], [1.915, 0.639, 7.554], [9.534, 1.0, 5.762], [1.792, 3.168, 7.683], [2.84, 7.321, 5.179], [8.152, 7.243, 8.377], [7.395, 0.229, 7.98], [2.162, 9.77, 5.293], [4.149, 7.168, 7.48], [7.429, 4.682, 5.497], [3.195, 5.057, 6.263], [1.643, 8.293, 5.676], [4.167, 2.042, 12.285], [4.906, 6.535, 9.869], [9.048, 9.944, 5.494], [7.467, 2.858, 7.41], [7.674, 6.589, 11.466], [4.233, 4.144, 10.941], [5.055, 10.05, 11.309], [4.41, 3.12, 7.407], [1.981, 0.748, 5.908], [3.348, 2.797, 11.13], [0.611, 1.839, 9.683], [5.635, 8.907, 8.403], [1.819, 3.012, 11.665], [7.337, 3.072, 5.802], [9.196, 7.953, 7.348], [1.437, 8.235, 7.273], [1.858, 9.708, 11.291], [5.036, 8.193, 19.399], [9.165, 8.335, 19.488], [2.155, 0.254, 24.741], [0.403, 6.653, 25.165], [3.79, 3.284, 21.468], [2.159, 9.501, 23.156], [7.519, 2.966, 21.431], [5.656, 9.508, 23.153], [9.154, 0.256, 24.739], [5.656, 6.982, 23.354], [8.894, 9.54, 21.094], [5.655, 0.258, 24.737], [10.024, 3.87, 16.654], [7.252, 0.301, 21.31], [5.655, 1.732, 23.347], [7.462, 1.633, 19.733], [7.407, 8.095, 23.637], [7.406, 4.213, 25.11], [5.655, 5.508, 24.742], [0.407, 2.841, 23.639], [3.907, 4.212, 25.113], [0.392, 3.163, 21.433], [8.32, 4.408, 17.871], [0.355, 2.016, 19.635], [6.629, 4.962, 18.899], [2.09, 3.21, 19.428], [6.953, 7.507, 18.013], [9.383, 0.679, 20.023], [0.406, 4.211, 25.11], [9.156, 6.976, 23.344], [0.185, 7.402, 17.66], [7.409, 6.655, 25.164], [7.352, 8.294, 21.509], [7.406, 2.845, 23.636], [2.156, 6.974, 23.351], [2.114, 8.802, 19.127], [3.904, 8.093, 23.641], [9.067, 4.633, 21.075], [7.406, 9.463, 25.112], [0.404, 9.46, 25.107], [7.371, 5.514, 21.372], [2.156, 1.724, 23.349], [5.564, 2.545, 19.724], [3.918, 8.351, 21.595], [3.904, 6.654, 25.169], [5.868, 4.262, 21.004], [9.157, 1.727, 23.349], [0.278, 1.41, 17.672], [4.629, 5.692, 20.34], [2.022, 4.523, 21.004], [3.905, 2.844, 23.638], [6.38, 9.503, 17.132], [5.968, 2.501, 14.506], [2.392, 9.536, 21.085], [2.155, 5.504, 24.742], [5.655, 4.26, 23.155], [3.905, 1.404, 25.165], [3.907, 9.462, 25.114], [3.658, 1.912, 19.868], [7.404, 1.405, 25.162], [9.153, 9.504, 23.154], [4.144, 0.267, 20.885], [5.719, 9.42, 20.936], [9.156, 4.254, 23.153], [0.406, 1.402, 25.168], [0.272, 5.745, 21.375], [0.501, 7.032, 19.784], [3.294, 0.801, 18.114], [9.155, 5.507, 24.736], [0.489, 8.548, 21.365], [0.406, 8.09, 23.636], [2.158, 4.253, 23.158], [10.254, 2.197, 16.111], [8.369, 8.8, 13.996], [8.611, 4.442, 13.674], [6.561, -0.185, 18.998], [7.011, 2.229, 15.951], [2.117, 5.994, 19.705], [5.803, 0.114, 12.644], [4.391, 9.004, 16.904], [9.115, 3.252, 19.47], [4.385, 6.207, 17.56], [0.991, 2.134, 14.984], [1.738, 0.836, 20.476], [8.548, 6.136, 16.63], [6.172, 0.753, 16.404], [6.386, 5.968, 14.105], [8.936, 7.656, 17.74], [8.647, 1.736, 15.331], [8.59, 9.184, 16.967], [5.754, 8.573, 11.186], [9.608, 9.833, 14.445], [7.85, 5.472, 14.765], [2.872, 9.634, 17.617], [1.731, 9.678, 16.4], [5.402, 6.5, 18.852], [9.361, 5.776, 19.181], [5.772, 1.839, 12.937], [3.463, 9.883, 11.499], [7.622, 2.408, 17.735], [7.25, 4.106, 16.059], [6.944, 8.99, 15.034]]}, "run_times": ["melt and quench of 2 cells with the learned potential PET-MAD, 64 runs (174 atoms): 3,781 to 7,024 s each on 4 vCPUs (AMD EPYC, Intel Xeon).", "r²SCAN relaxation, 128 runs (174 atoms): 132 to 1,080 s each on 16 vCPUs (AMD EPYC, Intel Xeon).", "HSE06 single point, 3 runs (174 atoms): 662 to 1,084 s each on 16 vCPUs (AMD EPYC, Intel Xeon)."]}